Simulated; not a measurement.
{"formula": "YCrF6", "space_group": "Fm-3m", "property": "band gap and magnetic moments under pressure", "method": {"name": "r²SCAN+U (U = 1 eV on Cr), from cells of slightly less and more volume with the shape and atoms relaxed, at 0 K", "program": "dft", "known_error": "In our tests of r²SCAN on nine mostly stiff crystals without moments, the gap's dE/d ln V was on average 1.0 eV from the measured one and its dE/dP 7 meV per GPa, though a soft crystal's error per GPa can be many times that, and those tests say nothing of a magnet's slopes."}, "notes": ["The remaining notes are on the crystal's structure and ground state.", "In our tests on five chlorides and bromides, the gap in r²SCAN with a U was up to 1.5 eV too narrow. We have tested no fluoride, whose gap may be several eV too narrow.", "r²SCAN+U can choose the wrong magnetic order, or give one to a crystal that really has none."], "structure": {"cell": {"a": 8.153}, "sites": [["Y", "4a", 0, 0, 0], ["Cr", "4b", 0.5, 0.5, 0.5], ["F", "24e", 0.266, 0, 0]], "relaxed_in": "r²SCAN+U (U = 1 eV on Cr)", "starting_structure": "a calculated one, made by putting other elements into a structure from the Materials Project or the Crystallography Open Database and relaxing it with the learned potential PET-OMat"}, "values": {"gap_slope_with_pressure_meV_per_GPa": 26.2, "gap_slope_with_log_volume_eV": -2.51, "least_direct_gap_slope_with_log_volume_eV": -2.64, "log_moment_slope_with_log_volume": 0.06, "hydrostatic_bulk_modulus_GPa": 95.8}, "ground_state": {"method": "r²SCAN+U", "program": "dft", "energy_above_hull_meV_per_atom": 47, "band_gap_eV": 4.0, "magnetic_order": "antiferromagnetic"}, "notes_on_the_results": {"notes": ["With 2% less and more volume (steps of 0.02 in ln V), and the shape and atoms relaxed, in the same magnetic order, the pressure changes by +2.00 and −1.83 GPa, which is a bulk modulus of 95.8 GPa.", "The r²SCAN+U gap changes by +51 meV when squeezed and by −50 meV when stretched, so dE/d ln V is −2.51 eV and dE/dP is 26.2 meV per GPa.", "The least direct gap changes by +54 meV when squeezed and by −52 meV when stretched, so its dE/d ln V is −2.64 eV and its dE/dP is 27.5 meV per GPa.", "The integral of the spin density's size, which is 0.39 μB per atom, changes by −0.12% when squeezed and by +0.13% when stretched, so d ln m/d ln V is 0.06."]}, "run_times": {"this_property": ["r²SCAN+U relaxation in a fixed cell, 5 runs (16 atoms, 150 k-points, spin-polarised): from 9 s to 18 s (both of those: 3 steps) on 16 vCPUs (AMD EPYC), summing to 65 s.", "r²SCAN+U single point with band energies, 3 runs (16 atoms, 150 k-points, bands at 15 k-points, spin-polarised): 10 to 11 s each on 16 vCPUs (AMD EPYC), summing to 31 s.", "Together these used 26 vCPU-minutes."]}}